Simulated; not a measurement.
{"formula": "CaZn3O4", "space_group": "Amm2", "property": "second-order optical susceptibility", "method": {"name": "r²SCAN perturbation theory to third order, for the electrons at low frequency with the ions held", "program": "The DFT code, with our own scripts for the figures over directions", "known_error": "In our tests on 17 crystals with gaps over 1.5 eV in r²SCAN, a main entry was typically 15% from the one measured with infrared light and at worst 3 times it, in NaNO₂, and small entries were far rougher."}, "notes": ["The response has local fields but no excitons, and keeps r²SCAN's own gap, which is about 1.7 eV on its k-mesh, though a mesh can miss the band edges.", "d is half of χ⁽²⁾, in Voigt's notation with x, y and z along a, b and c. Symmetry, and Kleinman's at low frequency, gives the entries that aren't listed, and all change sign in the inverted crystal.", "A powder's d is Kurtz and Perry's root mean square over orientations, which ignores phase matching. The largest d is a size, without its sign.", "Miller's ratio is the powder's d over the cube of the mean linear susceptibility.", "r²SCAN can make the gap of an oxide of Zn far too narrow and the electrons' response too large, as in our tests it made ZnO's d₃₃ three times what Zu et al. (arXiv:2304.14532) measured.", "The remaining notes are on the crystal's structure and ground state.", "The gap of an oxide of Zn, Cd, In or tetravalent Sn in r²SCAN is often half the real one."], "caution": "Some of these results are doubtful; see the notes after them.", "values": {"powder_d_pm_per_V": 3.63, "largest_d_with_pump_and_harmonic_polarised_alike_pm_per_V": 5.9, "light_polarised_for_that_d": "at θ = 57° from z and φ = 90° from x", "d_pm_per_V": {"d32": -5.41, "d31": 2.47, "d33": 1.98}, "refractive_indices_for_light_polarised": {"along a": 2.046, "along b": 2.067, "along c": 2.012}, "miller_ratio_pm_per_V": 0.114}, "structure": {"cell": {"a": 3.318, "b": 7.494, "c": 8.043}, "sites": [["Ca", "2a", 0, 0, 0], ["Zn", "2a", 0, 0, 0.3939], ["Zn", "4e", 0.5, 0.202, 0.6757], ["O", "2b", 0.5, 0, 0.2429], ["O", "2b", 0.5, 0, 0.8198], ["O", "4d", 0, 0.2042, 0.5461]], "relaxed_in": "r²SCAN", "starting_structure": "a calculated one from the Alexandria database"}, "ground_state": {"method": "r²SCAN", "program": "dft", "energy_above_hull_meV_per_atom": 97, "magnetic_order": "none"}, "notes_on_the_results": {"notes": ["A vibration at Γ is imaginary, at 49i cm⁻¹, so in r²SCAN the crystal would distort, unless zero-point motion or heat holds it. The values are for the structure as it stands."]}, "run_times": {"this_property": ["r²SCAN DFPT Raman tensors and χ⁽²⁾ with their ground state (8 atoms, 175 k-points, 832-point k-mesh for the density and further k-points of its own for the field's response): 5.9 min on 16 vCPUs (Intel Xeon)."]}}